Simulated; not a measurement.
{"formula": "Cs2SnI6", "space_group": "Fm-3m", "property": "relaxed structure and ground state", "method": {"name": "PBEsol", "program": "dft", "in_general": "The crystal is relaxed with density functional theory in a plane-wave PAW code, using PBEsol, a GGA functional, with spin. DFT starts from a learned potential's guess (PET-MAD or PET-OMat) where that lies near the starting structure, and from the starting structure too where the guess goes far. A few collinear magnetic orders are tried wherever a moment survives, and the relaxation keeps the starting symmetry unless such an order lowers it. All this is at 0 K, for perfectly ordered crystals, without zero-point energy, spin–orbit coupling, a Hubbard U or long-range dispersion forces."}, "values": {"volume_Å3_per_atom": 42.82, "density_g_per_cm3": 4.94, "formation_energy_eV_per_atom": -0.916, "band_gap_eV": 0.0, "magnetic_order": "none"}, "structure": {"cell": {"a": 11.552}, "sites": [["Cs", "8c", 0.25, 0.25, 0.25], ["Sn", "4a", 0, 0, 0], ["I", "24e", 0.2484, 0, 0]], "relaxed_in": "PBEsol", "starting_structure": "a measured one from the Crystallography Open Database", "before_relaxation": {"space_group": "Fm-3m", "cell": {"a": 11.628}, "sites": [["Cs", "8c", 0.25, 0.25, 0.25], ["Sn", "4a", 0, 0, 0], ["I", "24e", 0.2454, 0, 0]]}}, "measured": ["Measured at an unlisted temperature: a = 11.628 Å (Stoumpos et al., Inorganic Chemistry, 2013; COD 4335642). The relaxed volume is 1.9% smaller. In the measured cell, the relaxed fractional coordinates put every atom within 0.04 Å of its measured place."], "notes_on_the_results": {"notes": ["Relaxed Cs₂SnI₆: space group Fm-3m, 9 atoms in the primitive cell, 42.82 Å³ per atom, 4.94 g/cm³", "Neighbours: Cs has 12 I at 4.08 Å [CsI₁₂ cuboctahedron]. Sn has 6 I at 2.87 Å [SnI₆ octahedron]. I has 1 Sn at 2.87 Å and 4 Cs at 4.08 Å.", "Formation energy: −0.916 eV per atom, from bcc Cs (space group Im-3m), white Sn (space group I4_1/amd; PBEsol puts this form 26 meV per atom lower than grey Sn) and solid I₂ (space group Cmce).", "Magnetism: no moments survive from a start with parallel spins.", "Band gap (PBEsol): none, or under 0.05 eV, as the valence and conduction bands touch or nearly do. The density of states at the Fermi level, averaged over about 0.1 eV, is 0.05 per eV per atom."]}, "run_times": {"this_calculation": ["PBEsol single point, 3 runs (9 atoms): from 7 s (4×4×4 k-mesh, spin-polarised, light settings) to 8 s (3×3×3 k-mesh, spin-polarised) on 4 vCPUs, summing to 22 s.", "PBEsol relaxation, 2 runs (9 atoms): 8 s (6×6×6 k-mesh, 2 steps) and 15 s (5×5×5 k-mesh, 6 steps) on 4 vCPUs.", "PBEsol single point with band energies, 3 runs (9 atoms, 5×5×5 k-mesh): from 6 s (bands at 2 k-points) to 20 s (bands at 83 k-points) on 4 vCPUs (Intel Xeon), summing to 36 s.", "Together these used 5.4 vCPU-minutes."]}}